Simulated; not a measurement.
{"material": "amorphous Si₈₈Zr₁₂ oxynitride with 72% N", "family": "silicate glasses and oxynitrides", "design": {"base": "Si", "second": "Zr", "second_percent": 12, "third": null, "third_percent": 0, "fourth": null, "fourth_percent": 0, "nitrogen": 72}, "nominal_atomic_percent": {"N": 42.86, "O": 16.67, "Si": 35.62, "Zr": 4.86}, "method": "One cell of this glass, which learned potentials quenched from the melt and DFT then relaxed. One cell's values scatter about the glass's. Springs kept the hot anions from pairing. So fast a quench leaves more disorder than a real glass has, and the composition may really crystallise or unmix. VASP then calculated the cells in r²SCAN+rVV10 at one k-point, without spin. A cell counts as relaxed if no force is over 0.15 eV/Å. A learned potential proposes how the ions follow a strain or a field, and directions in which it slides are pinned. That can leave one cell's modulus a fifth too high. The moduli are Voigt's averages, an upper bound. Neighbours are counted within 1.32 times the cation's usual distance to its three nearest anions, and their means are over the cations. The mean bond length averages each kind of bond's median. The formation energy is from the elements' crystals and molecules, whose runs had their own cutoff and k-meshes, with no correction. The electrons' responses are plain r²SCAN's. The spectrum is of independent electrons on a finer mesh, with the empty bands raised by HSE06's shift. Tauc's line is fitted where α is 30,000 to 200,000 per cm, and no gap is given where it ends well below the cells' lowest transitions. The index is at 633 nm, from ε∞ in a finite field, with that spectrum's dispersion.", "check_against_measurements": {"summary": "Against measurements on dense films and bulk glasses of oxides and oxynitrides, this method's mean error, and its root-mean-square error in a change, were: density 1% low and 5% (45 cases); Young's modulus 18% low and 21% (29 cases); index 1% high and 3% (34 cases); dielectric constant κ 3% low and 37% (76 cases); Tauc gap 13% low and 23% (31 cases, and 1 with no value). Over amorphous materials of all sorts, they were 1% high and 2% for 50 bond lengths, and 1% high and 13% for 53 coordination numbers. No formation energy or thermal conductivity was compared.", "properties": {"density": {"bar": "met", "least_change_taken_as_resolved": "12%"}, "Young's modulus": {"bar": "missed, with an error in a change of 21% (23% among films), against a bar of 11% and 64% for predicting no change", "least_change_taken_as_resolved": "26%"}, "refractive index": {"bar": "missed, with an error in a change of 4.1% among films, against a bar of 3.5% and 19% for predicting no change", "least_change_taken_as_resolved": "7%"}, "dielectric constant κ": {"bar": "missed, with an error in a change of 37% (45% among films), against a bar of 15% and 90% for predicting no change", "least_change_taken_as_resolved": "45%"}, "Tauc gap": {"bar": "missed, with an error in a change of 23%, against a bar of 9% and 39% for predicting no change", "least_change_taken_as_resolved": "26%"}, "mean bond length": {"bar": "missed, with an error in a change of 2.7% among films, against a bar of 2% and 22% for predicting no change", "least_change_taken_as_resolved": "4%"}, "mean coordination number": {"bar": "missed, with an error in a change of 13% (15% among films), against a bar of 10% and 69% for predicting no change", "least_change_taken_as_resolved": "17%"}}}, "atoms_in_the_cell": {"N": 42, "O": 17, "Si": 36, "Zr": 4}, "density_g_per_cm3": 3.1, "youngs_modulus_gpa": 167.695, "mean_coordination": 4.15, "mean_bond_length_angstrom": 1.787, "formation_energy_ev_per_atom": -1.577, "static_dielectric_constant": 8.373, "refractive_index": 1.96, "tauc_gap_ev": 3.903, "bulk_modulus_gpa": 102.948, "shear_modulus_gpa": 68.251, "electronic_dielectric_constant": 3.715, "hse06_gap_between_levels_at_gamma_ev": 3.324, "failures": [], "structure_from_the_learned_potential": {"cubic_cell_side_angstrom": 10.627, "positions_angstrom": {"N": [[1.826, 10.426, 5.857], [8.735, 2.271, 9.153], [7.504, 7.052, 8.353], [3.479, 3.549, 3.895], [1.504, 8.956, 3.465], [2.693, 4.944, 1.352], [0.031, 0.726, 3.48], [3.633, 10.012, 1.805], [2.376, 5.906, 3.953], [3.824, 7.513, 2.344], [10.199, 3.366, 7.044], [3.608, 7.647, 5.314], [6.28, 3.164, 4.182], [0.902, 3.474, 2.654], [9.735, 7.284, 10.259], [7.351, 8.592, 10.609], [1.905, 10.508, 10.396], [4.674, 10.248, 10.104], [3.32, 2.116, 0.529], [9.053, 5.028, 8.967], [7.648, 4.95, 2.4], [10.019, 1.066, 6.141], [5.31, 9.13, 7.449], [0.435, 4.007, 9.934], [7.429, 2.295, 6.491], [6.54, 5.526, 10.432], [7.26, 7.706, 3.36], [5.197, 9.644, 4.263], [2.817, 5.147, 6.511], [5.111, 6.197, 8.061], [9.265, 9.241, 2.023], [9.716, 2.445, 1.362], [3.484, 0.516, 7.891], [6.267, 7.571, 5.827], [4.128, 7.025, 10.467], [2.192, 2.4, 6.157], [9.969, 9.124, 4.91], [5.106, 3.955, 1.651], [9.081, 3.02, 4.242], [10.07, 5.323, 1.205], [4.764, 3.623, 6.448], [1.33, 9.126, 8.294]], "O": [[8.095, 0.525, 0.378], [6.514, 9.842, 1.998], [4.107, 4.406, 9.695], [4.697, 1.276, 5.667], [5.05, 1.44, 2.783], [0.906, 7.254, 5.765], [7.886, 10.448, 4.027], [6.145, 1.178, 8.473], [10.259, 6.833, 3.415], [7.69, 5.359, 4.975], [1.831, 7.803, 0.958], [5.28, 5.916, 4.016], [2.835, 0.714, 3.813], [0.929, 1.164, 8.221], [7.196, 2.972, 0.515], [6.745, 3.958, 8.347], [9.315, 9.276, 8.67]], "Si": [[10.236, 2.356, 3.049], [5.008, 10.582, 8.455], [4.981, 5.804, 9.757], [8.497, 2.063, 0.243], [2.046, 0.025, 8.695], [2.257, 4.435, 2.999], [4.962, 3.055, 3.097], [8.441, 8.062, 9.385], [9.058, 2.448, 5.902], [5.894, 2.507, 5.716], [7.732, 4.103, 3.87], [10.097, 5.584, 10.183], [6.136, 7.553, 7.503], [6.681, 4.384, 1.141], [1.433, 10.564, 4.195], [6.777, 9.322, 3.567], [3.378, 0.492, 0.396], [7.952, 9.742, 1.088], [3.909, 6.736, 3.843], [4.256, 0.152, 3.265], [2.561, 8.711, 2.202], [3.059, 6.579, 1.048], [0.147, 3.787, 1.068], [3.2, 3.634, 5.597], [4.322, 4.976, 7.275], [6.722, 6.592, 4.513], [3.755, 3.667, 0.564], [2.328, 6.508, 5.595], [3.118, 0.92, 6.256], [9.438, 10.075, 3.565], [7.433, 5.353, 8.934], [9.862, 3.538, 8.723], [0.653, 2.037, 6.849], [4.938, 8.689, 5.712], [0.353, 7.914, 4.335], [7.253, 2.364, 8.225]], "Zr": [[8.895, 6.872, 1.999], [10.537, 9.819, 6.811], [5.263, 8.696, 0.612], [0.507, 8.959, 10.063]]}}, "structure_relaxed_by_dft": {"cubic_cell_side_angstrom": 10.62, "positions_angstrom": {"N": [[1.845, 10.403, 5.844], [8.738, 2.27, 9.145], [7.502, 7.051, 8.352], [3.474, 3.544, 3.889], [1.508, 8.949, 3.468], [2.694, 4.938, 1.35], [0.038, 0.722, 3.471], [3.648, 9.994, 1.802], [2.368, 5.905, 3.944], [3.823, 7.5, 2.331], [10.187, 3.37, 7.036], [3.602, 7.634, 5.31], [6.28, 3.162, 4.179], [0.903, 3.466, 2.649], [9.718, 7.287, 10.26], [7.344, 8.576, 10.618], [1.902, 10.497, 10.413], [4.675, 10.245, 10.11], [3.3, 2.118, 0.533], [9.043, 5.034, 8.965], [7.638, 4.952, 2.4], [10.027, 1.063, 6.141], [5.32, 9.137, 7.446], [0.428, 4.017, 9.933], [7.427, 2.283, 6.486], [6.532, 5.525, 10.425], [7.269, 7.702, 3.369], [5.19, 9.631, 4.26], [2.808, 5.138, 6.505], [5.12, 6.187, 8.054], [9.264, 9.251, 2.011], [9.715, 2.438, 1.351], [3.482, 0.513, 7.902], [6.263, 7.562, 5.827], [4.108, 7.028, 10.439], [2.189, 2.389, 6.161], [9.96, 9.118, 4.898], [5.102, 3.949, 1.649], [9.076, 3.006, 4.23], [10.072, 5.325, 1.213], [4.769, 3.619, 6.441], [1.311, 9.137, 8.298]], "O": [[8.056, 0.531, 0.379], [6.503, 9.822, 2.002], [4.103, 4.399, 9.701], [4.692, 1.272, 5.668], [5.062, 1.438, 2.775], [0.898, 7.244, 5.765], [7.883, 10.453, 4.02], [6.138, 1.183, 8.47], [10.244, 6.828, 3.414], [7.692, 5.347, 4.98], [1.819, 7.8, 0.954], [5.283, 5.915, 4.002], [2.836, 0.722, 3.785], [0.942, 1.176, 8.23], [7.197, 2.979, 0.505], [6.754, 3.952, 8.334], [9.291, 9.284, 8.659]], "Si": [[10.232, 2.348, 3.038], [5.004, 10.578, 8.461], [4.971, 5.798, 9.748], [8.491, 2.06, 0.234], [2.045, 0.028, 8.708], [2.254, 4.433, 2.993], [4.96, 3.052, 3.095], [8.429, 8.065, 9.381], [9.056, 2.437, 5.891], [5.893, 2.5, 5.71], [7.731, 4.097, 3.866], [10.081, 5.593, 10.184], [6.138, 7.555, 7.502], [6.673, 4.383, 1.139], [1.444, 10.566, 4.187], [6.773, 9.316, 3.578], [3.379, 0.495, 0.406], [7.939, 9.741, 1.086], [3.908, 6.729, 3.837], [4.264, 0.152, 3.261], [2.562, 8.705, 2.205], [3.052, 6.571, 1.036], [0.151, 3.788, 1.066], [3.197, 3.619, 5.594], [4.33, 4.992, 7.233], [6.725, 6.582, 4.512], [3.754, 3.665, 0.565], [2.321, 6.498, 5.586], [3.113, 0.908, 6.268], [9.435, 10.073, 3.556], [7.424, 5.35, 8.928], [9.857, 3.552, 8.713], [0.65, 2.045, 6.859], [4.927, 8.68, 5.714], [0.353, 7.908, 4.33], [7.257, 2.358, 8.217]], "Zr": [[8.898, 6.866, 1.993], [10.526, 9.798, 6.802], [5.249, 8.684, 0.621], [0.501, 8.969, 10.081]]}}, "run_times": ["melt and quench on the learned potential PET-MAD-S 1.6 (with VASP's single points, to correct its pressure), 6 runs (99 to 101 atoms): 5,635 to 5,895 s each on 4 vCPUs (AMD EPYC).", "r²SCAN+rVV10 relaxation in VASP, 6 runs (99 to 101 atoms): 230 to 672 s each on 16 vCPUs (AMD EPYC, Intel Xeon).", "r²SCAN response to a field in VASP, 4 runs (99 to 101 atoms): 938 to 2,316 s each on 16 vCPUs (AMD EPYC, Intel Xeon).", "r²SCAN+rVV10 force constants in VASP, 4 runs (99 to 101 atoms): 385 to 615 s each on 16 vCPUs (AMD EPYC, Intel Xeon).", "r²SCAN+rVV10 elastic constants in VASP, 6 runs (99 to 101 atoms): 625 to 1,372 s each on 16 vCPUs (AMD EPYC, Intel Xeon).", "HSE06 levels in VASP, 4 runs (99 to 101 atoms): 150 to 172 s each on 16 vCPUs (AMD EPYC).", "r²SCAN optical spectrum in VASP, 4 runs (99 to 101 atoms): 312 to 1,269 s each on 16 vCPUs (AMD EPYC, Intel Xeon)."]}